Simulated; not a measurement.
{"formula": "NbW3(PO4)6", "space_group": "P1", "property": "magnetic ground state among collinear orders", "method": {"name": "r²SCAN+U (U = 3 eV on W)", "program": "dft", "known_error": "On oxides and halides with a U in our tests, it told rightly whether a magnet has a net moment or is an antiferromagnet in 158 of 184, missed measured ordered moments by 0.3 μB on average, and gave an order to 10 of 11 that really have none. Its competing phases and elements may have used one too. Put on one zero, their energies agreed within 0.13 meV per atom in nine of ten, but about one magnetic run in fifty ended in another state."}, "notes": ["The moments are spins alone, and a site's is that within a sphere whose radius is about 0.4 of its atom's shortest bond. That holds only a third to three quarters of a 4d or 5d ion's spin.", "A label such as W1 counts that element's sites, in the structure's order.", "The values with spin–orbit coupling rest on a further run, with no atom moved and the spins started along c. All the others leave it out.", "The gap in r²SCAN+U may be too narrow, but a U on Mo or W can also open a gap in a crystal that is really a metal.", "The magnetic orders were compared without spin–orbit coupling, which is strong on W, and can change which is lowest.", "With a U, an order of the d orbitals can distort a crystal far more than it really does."], "caution": "Some of these results are doubtful; see the notes after them.", "values": {"magnetic_order": "ferromagnetic", "kind_of_order_is_decided_in_this_method": true, "net_moment_μB_per_formula_unit": 5.0, "magnetisation_T": 0.12, "site_moments_μB": {"Nb": 0.03, "W1": 0.45, "W2": 0.48, "W3": 1.47}, "with_spin_orbit": {"sizes_of_spin_moments_μB": {"W": {"from": 0.42, "to": 1.45}}, "net_spin_moment_μB_per_formula_unit": 4.85}, "without_it_on_the_same_k_points": {"sizes_of_spin_moments_μB": {"W": {"from": 0.45, "to": 1.47}}, "net_spin_moment_μB_per_formula_unit": 5.0}, "list_of_orders": [{"order": "parallel spins", "energy_meV_per_magnetic_atom": 0}, {"order": "spins opposed in all of the W–W pairs at 4.75 Å and none at 5.14 Å", "energy_meV_per_magnetic_atom": 2.6}, {"order": "spins opposed in half of the W–W pairs at 4.75 Å and 1/6 at 5.14 Å", "energy_meV_per_magnetic_atom": 2.7}, {"order": "spins opposed in all of the W–W pairs at 4.75 Å and all at 5.14 Å", "energy_meV_per_magnetic_atom": 3.8}]}, "structure": {"cell": {"a": 8.638, "b": 8.665, "c": 8.871, "alpha": 61.23, "beta": 61.58, "gamma": 60.24}, "sites": [["Nb", "1a", 0, 0, 0], ["W", "1a", 0.217, 0.2113, 0.3554], ["W", "1a", 0.4962, 0.5032, 0.5039], ["W", "1a", 0.7149, 0.7174, 0.8554], ["P", "1a", 0.1135, 0.8222, 0.6744], ["P", "1a", 0.3267, 0.6042, 0.1749], ["P", "1a", 0.3858, 0.1153, 0.6804], ["P", "1a", 0.6035, 0.8959, 0.1774], ["P", "1a", 0.8252, 0.3881, 0.6757], ["P", "1a", 0.889, 0.3273, 0.1797], ["O", "1a", 0.0755, 0.2609, 0.2162], ["O", "1a", 0.1034, 0.8549, 0.8363], ["O", "1a", 0.1636, 0.7939, 0.1456], ["O", "1a", 0.1813, 0.969, 0.4976], ["O", "1a", 0.2053, 0.1039, 0.8413], ["O", "1a", 0.2616, 0.4527, 0.2098], ["O", "1a", 0.2676, 0.6299, 0.6666], ["O", "1a", 0.3408, 0.1718, 0.5068], ["O", "1a", 0.3597, 0.5692, 0.3492], ["O", "1a", 0.4236, 0.2792, 0.6612], ["O", "1a", 0.4575, 0.0854, 0.2048], ["O", "1a", 0.5024, 0.6018, 0.0176], ["O", "1a", 0.5463, 0.9342, 0.694], ["O", "1a", 0.5679, 0.7326, 0.3509], ["O", "1a", 0.5964, 0.8851, 0.0176], ["O", "1a", 0.6373, 0.4357, 0.6504], ["O", "1a", 0.7262, 0.3501, 0.3527], ["O", "1a", 0.7955, 0.9, 0.1439], ["O", "1a", 0.8257, 0.5498, 0.694], ["O", "1a", 0.8459, 0.2092, 0.8409], ["O", "1a", 0.8813, 0.5017, 0.0197], ["O", "1a", 0.9024, 0.1618, 0.1447], ["O", "1a", 0.9288, 0.8327, 0.69], ["O", "1a", 0.9776, 0.3465, 0.5046]], "relaxed_in": "r²SCAN+U (U = 3 eV on W)", "starting_structure": "a calculated one from the Materials Project"}, "ground_state": {"method": "r²SCAN+U", "program": "dft", "energy_above_hull_meV_per_atom": 15}, "notes_on_the_results": {"notes": ["By their coarse meshes of k-points, the list's energies can be several meV off.", "The crystal's relaxation began in space group R3 with 34 atoms in the primitive cell, and didn't keep that symmetry.", "Started from a learned potential's guess instead, DFT relaxes the crystal into another form, with space group P1 and 14.17 Å³ per atom, which is 15 meV per atom lower. That form is ferromagnetic, with moments of up to 0.93 μB within atomic spheres.", "The crystal lies 15 meV per atom above another structure of this formula, one from the Materials Project in space group P1 too but with its atoms arranged differently.", "This is the lowest state found from 19 collinear starts. The list's distances and energies, per magnetic atom, are from rougher runs with fewer k-points, on the structure to which parallel spins first relaxed. With the two compared states relaxed and with the full k-points, the best other state (spins opposed in none of the pairs at 4.75 Å and all at 5.14 Å) lies 2.5 meV per magnetic atom higher. The list leaves out further states, from +4.0 up. The atoms that count as magnetic here are 2/3 of the W.", "Parallel spins gain 14.3 meV per magnetic atom by a distortion that changes the crystal's symmetry, to which an opposed order led, and the comparison allows for that.", "The electrons with a U may settle in several states, and this is the lowest that a search found in this cell. The orbitals with a U have less symmetry than the starting structure, and the atoms were free to follow."]}}